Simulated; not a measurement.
{"material": "amorphous SiO₂/largely crystalline HfO₂ with an oxide layer of 75% Sn and 25% Ca", "family": "dipole layers between amorphous silica and largely crystalline hafnia", "design": {"dopant": "Ca", "codopant": "Sn", "share": 75}, "added_cations_1e14_per_cm2": {"Ca": 1.81, "Sn": 5.44}, "method": "Learned potentials made this structure. NEP89 quenched the two films, and PET-MAD relaxed them, and then, with every mass set to 25 u, melted the middle of the stack at 5000 K, held it at 3200 K for 4.5 ps, cooled it to 1400 K in 9 ps and then to 100 K, and relaxed it. r²SCAN at 500 eV (PAW, Γ point, dipole correction) then relaxed it for up to 12 steps, towards 0.12 eV/Å. Atoms tagged 0 stayed where the potentials put them, and those tagged 2 moved as one body. The undoped stacks' and crystalline oxides' values were calculated beforehand in the DFT code, with the same PAW files. A threshold shift is the vacuum step of a blank, which is the same stack with a layer of HfO₂, less this stack's.", "check_against_measurements": "This method missed its check: for six elements, differences between mean shifts were 0.32 V off, where 0.25 was allowed and predicting no change gives 0.44. That supports a large change's direction, and not its size. The other quantities are unchecked. No measured shift was compared for Ca. No measured shift was compared for Sn.", "limits": "There is no silicon channel, gate metal or fixed charge, and the layer was put at the interface by hand. The potentials have no explicit long-range electrostatics. PET-MAD's energies favour large dipoles more than r²SCAN's do, so it probably exaggerates differences between layers. The slab's free faces can set its gap. The melt's height is fixed by an assumed volume for each oxide, which the added thickness mostly repeats.", "note": "This is one small glass. Its step scatters from glass to glass by 0.6 to 1.2 V, depending on the layer, so only the mean of many is a prediction. A state's shares are as the DFT code divides it among the atoms, and another division would give other shares.", "zero_of_the_shifts": "The blank only adds HfO₂ to HfO₂, which should shift nothing, yet its vacuum step lies 0.26 ± 0.05 V from that of the stack with no layer, for an unknown cause. So the zero of these shifts is unsure by about that much, and those from the blank were mostly more negative than the measured ones. This layer's mean shift is negative from the blank and positive from the stack with no layer, so the calculation doesn't show which way it moves a threshold.", "threshold_shift_of_all_cells_V": {"mean": -0.205, "standard_error": 0.081, "cells": 120, "mean_from_the_stack_with_no_layer": 0.043}, "r2SCAN": {"vacuum_step_hafnia_less_silica_eV": -4.041, "slab_gap_eV": 1.283, "highest_filled_state_shares": {"O": 0.94, "Si": 0.04, "Hf": 0.0, "Sn": 0.0, "Ca": 0.02}, "lowest_empty_state_shares": {"O": 0.58, "Si": 0.01, "Hf": 0.12, "Sn": 0.29, "Ca": 0.0}, "threshold_shift_V": 2.042, "largest_force_left_eV_per_angstrom": 0.058, "dopants": {"Ca": {"effective_coordination_number": 2.8, "oxygen_bond_angstrom": 2.198, "share_of_its_oxygens_on_Si": 0.86, "share_of_its_oxygens_on_Hf": 0.14}, "Sn": {"effective_coordination_number": 4.68, "oxygen_bond_angstrom": 2.018, "share_of_its_oxygens_on_Si": 0.44, "share_of_its_oxygens_on_Hf": 0.56}}, "Si_O_Si_bridges": 41, "oxygens_on_one_Si": 14, "O_O_bonds": 0}, "HSE06_on_that_structure": {"vacuum_step_hafnia_less_silica_eV": -4.25, "slab_gap_eV": 2.316}, "structure_from_the_learned_potentials": {"cell_angstrom": [10.5, 10.5, 29.0], "elements": "O O O O Si O O Si O O O Si O O Si O O Si O O O O O O O O O O Si O Si O Si O O Si O Si O O O O Si O Si O O Si O O Si Si Si O O Si O O O O O Si Si O Si Si O Si Si Si O O O O O O O O O O O Hf Hf O Hf Hf O O O O O O O O O O O O O Hf O Hf O Hf O O O Hf O O O O Hf O O O O O Hf O Hf O Hf Hf Hf Hf Hf Hf Hf Hf O O O Hf Hf O O Hf O O O Hf O Hf O O O O O Sn O O O O O O Ca Sn Ca Sn Sn O Sn Sn O O", "tags": "1011110101001111001100110100100110001000100101010101011100000001010010011121111122212121112221212222221212111222111122121121111121221222222211121111111111111111111111", "positions_angstrom": [[2.489, 3.808, 10.71], [8.316, 8.392, 5.358], [4.328, 4.994, 9.383], [1.103, 1.73, 9.957], [1.545, 2.599, 11.285], [8.216, 4.144, 12.105], [6.318, 6.711, 5.179], [4.068, 3.685, 10.319], [1.421, 1.264, 5.433], [6.241, 0.779, 10.26], [6.534, 1.057, 5.858], [5.37, 5.598, 5.871], [4.667, 7.04, 20.107], [2.97, 9.265, 13.634], [8.083, 8.576, 11.463], [0.148, 3.286, 11.819], [9.181, 1.003, 5.499], [1.27, 0.757, 8.73], [7.397, 9.909, 12.114], [8.542, 1.634, 11.298], [0.269, 9.429, 5.634], [5.67, 9.144, 5.666], [9.489, 8.249, 12.079], [3.287, 7.537, 8.925], [2.613, 5.385, 7.474], [4.384, 7.3, 12.323], [7.86, 4.992, 8.035], [8.038, 2.604, 7.216], [2.945, 7.949, 12.642], [3.978, 0.631, 5.634], [2.709, 4.539, 6.09], [9.463, 6.045, 10.031], [9.791, 10.106, 15.108], [3.137, 3.019, 6.387], [5.168, 0.045, 7.931], [8.206, 8.943, 8.258], [1.475, 9.679, 9.229], [0.126, 0.5, 6.017], [1.202, 4.577, 5.498], [2.591, 0.856, 7.803], [4.999, 3.911, 11.608], [9.595, 8.329, 7.68], [6.825, 8.054, 5.94], [0.177, 0.911, 14.55], [2.78, 1.459, 6.302], [4.284, 2.218, 9.56], [8.992, 4.563, 5.696], [5.853, 7.22, 13.001], [10.44, 6.802, 5.705], [6.027, 5.712, 13.726], [10.389, 5.257, 6.178], [2.761, 8.852, 9.775], [3.793, 6.082, 8.315], [2.234, 8.182, 11.198], [9.225, 3.494, 9.63], [7.122, 0.903, 11.624], [3.939, 5.173, 5.202], [8.042, 10.459, 7.693], [7.034, 8.044, 7.569], [0.086, 0.824, 7.629], [4.993, 6.322, 7.272], [9.786, 8.22, 6.064], [7.77, 4.099, 6.686], [8.084, 8.854, 9.844], [9.235, 4.966, 8.905], [4.866, 0.665, 9.43], [6.305, 4.276, 6.027], [5.329, 0.082, 6.308], [9.136, 3.138, 11.197], [7.97, 1.132, 6.581], [10.423, 5.112, 7.813], [3.917, 9.976, 10.073], [4.752, 8.776, 18.054], [7.104, 3.517, 19.863], [5.754, 7.002, 23.767], [10.209, 0.01, 20.04], [9.811, 3.563, 20.182], [2.048, 7.176, 16.761], [4.699, 10.499, 20.104], [2.324, 9.152, 18.928], [8.517, 1.751, 22.004], [1.797, 8.748, 23.393], [4.383, 10.499, 22.294], [4.592, 3.336, 20.118], [9.631, 3.501, 22.294], [5.709, 5.114, 19.597], [5.795, 5.245, 21.811], [1.646, 3.798, 19.132], [2.679, 10.04, 16.223], [6.751, 4.632, 17.655], [8.196, 6.997, 23.819], [2.944, 10.498, 23.817], [3.268, 5.249, 22.005], [9.485, 5.431, 18.215], [0.504, 7.0, 23.765], [2.367, 1.405, 18.8], [5.754, 3.498, 23.768], [0.547, 8.747, 21.808], [2.945, 3.498, 23.821], [1.796, 5.248, 23.393], [8.196, 10.498, 23.817], [7.049, 8.747, 23.394], [1.796, 6.739, 19.426], [1.797, 1.746, 23.393], [9.848, 7.002, 20.268], [0.545, 5.249, 21.807], [6.383, 1.763, 12.796], [0.668, 8.518, 19.722], [5.726, 0.325, 15.818], [3.268, 1.75, 22.004], [8.519, 8.748, 22.004], [8.516, 5.249, 22.003], [8.773, 0.038, 18.48], [9.736, 8.615, 18.284], [7.026, 6.934, 19.323], [0.097, 8.738, 15.066], [8.196, 3.5, 23.82], [5.795, 1.74, 21.811], [3.495, 7.061, 18.086], [0.544, 1.74, 21.809], [3.269, 3.215, 17.909], [7.345, 9.139, 17.679], [7.048, 1.747, 23.395], [5.973, 8.774, 19.653], [3.496, 10.389, 17.971], [0.435, 5.34, 19.716], [0.771, 2.005, 19.769], [8.496, 3.591, 18.33], [4.382, 3.5, 22.297], [5.99, 1.714, 19.732], [2.945, 6.998, 23.818], [5.796, 8.746, 21.81], [4.766, 1.675, 18.005], [9.633, 10.499, 22.292], [7.048, 5.248, 23.395], [3.268, 8.748, 22.004], [0.504, 3.5, 23.763], [4.383, 7.0, 22.294], [5.755, 10.5, 23.766], [0.504, 10.499, 23.765], [7.348, 1.73, 17.966], [6.09, 2.156, 16.343], [7.274, 10.464, 19.894], [9.633, 6.999, 22.292], [2.316, 1.784, 12.382], [1.897, 2.688, 16.413], [6.974, 7.401, 11.876], [1.968, 7.007, 13.561], [8.253, 9.902, 14.744], [2.0, 8.318, 15.2], [9.695, 0.234, 16.655], [7.512, 6.99, 16.098], [6.648, 3.592, 14.929], [4.544, 3.479, 16.306], [5.786, 8.282, 14.215], [9.004, 3.311, 16.346], [2.685, 0.956, 14.242], [6.462, 3.758, 12.882], [0.187, 6.562, 11.699], [8.393, 7.143, 17.894], [6.75, 9.054, 15.691], [4.008, 5.097, 18.435], [0.028, 2.118, 16.199], [6.011, 5.378, 15.83], [4.74, 6.684, 16.491], [9.912, 1.936, 18.332]]}, "structure_after_r2SCAN": {"cell_angstrom": [10.5, 10.5, 29.0], "elements": "O O O O Si O O Si O O O Si O O Si O O Si O O O O O O O O O O Si O Si O Si O O Si O Si O O O O Si O Si O O Si O O Si Si Si O O Si O O O O O Si Si O Si Si O Si Si Si O O O O O O O O O O O Hf Hf O Hf Hf O O O O O O O O O O O O O Hf O Hf O Hf O O O Hf O O O O Hf O O O O O Hf O Hf O Hf Hf Hf Hf Hf Hf Hf Hf O O O Hf Hf O O Hf O O O Hf O Hf O O O O O Sn O O O O O O Ca Sn Ca Sn Sn O Sn Sn O O", "tags": "1011110101001111001100110100100110001000100101010101011100000001010010011121111122212121112221212222221212111222111122121121111121221222222211121111111111111111111111", "positions_angstrom": [[2.453, 3.789, 10.714], [8.316, 8.392, 5.358], [4.294, 5.01, 9.418], [1.103, 1.692, 9.982], [1.548, 2.556, 11.295], [8.216, 4.061, 12.016], [6.318, 6.711, 5.179], [4.022, 3.658, 10.278], [1.421, 1.264, 5.433], [6.191, 0.763, 10.258], [6.534, 1.057, 5.858], [5.37, 5.598, 5.871], [4.853, 6.703, 19.842], [3.132, 9.016, 13.478], [8.146, 8.522, 11.439], [0.128, 3.155, 11.853], [9.181, 1.003, 5.499], [1.27, 0.757, 8.73], [7.341, 9.798, 12.087], [8.503, 1.562, 11.259], [0.269, 9.429, 5.634], [5.67, 9.144, 5.666], [9.57, 8.325, 12.083], [3.299, 7.561, 8.853], [2.613, 5.385, 7.474], [4.507, 7.108, 12.057], [7.86, 4.992, 8.035], [8.038, 2.604, 7.216], [3.079, 7.734, 12.453], [3.978, 0.631, 5.634], [2.709, 4.539, 6.09], [9.431, 6.034, 10.048], [9.925, 9.72, 14.816], [3.137, 3.019, 6.387], [5.168, 0.045, 7.931], [8.206, 8.943, 8.258], [1.453, 9.669, 9.218], [0.126, 0.5, 6.017], [1.202, 4.577, 5.498], [2.591, 0.856, 7.803], [4.955, 3.792, 11.583], [9.595, 8.329, 7.68], [6.825, 8.054, 5.94], [0.304, 0.519, 14.247], [2.78, 1.459, 6.302], [4.244, 2.21, 9.51], [8.992, 4.563, 5.696], [5.922, 7.001, 12.838], [10.44, 6.802, 5.705], [6.061, 5.494, 13.564], [10.389, 5.257, 6.178], [2.757, 8.847, 9.704], [3.793, 6.082, 8.315], [2.266, 8.088, 11.102], [9.282, 3.467, 9.6], [7.103, 0.791, 11.585], [3.939, 5.173, 5.202], [8.042, 10.459, 7.693], [7.034, 8.044, 7.569], [0.086, 0.824, 7.629], [4.993, 6.322, 7.272], [9.786, 8.22, 6.064], [7.77, 4.099, 6.686], [8.117, 8.844, 9.846], [9.235, 4.966, 8.905], [4.828, 0.662, 9.401], [6.305, 4.276, 6.027], [5.329, 0.082, 6.308], [9.157, 3.052, 11.139], [7.97, 1.132, 6.581], [10.423, 5.112, 7.813], [3.887, 9.977, 10.064], [4.945, 8.453, 17.78], [7.279, 3.144, 19.604], [5.94, 6.643, 23.488], [10.386, -0.35, 19.763], [9.972, 3.215, 19.908], [2.198, 6.852, 16.548], [4.876, 10.147, 19.834], [2.538, 8.771, 18.698], [8.702, 1.391, 21.726], [1.982, 8.388, 23.114], [4.568, 10.14, 22.015], [4.768, 2.981, 19.864], [9.816, 3.142, 22.015], [5.876, 4.765, 19.312], [5.98, 4.886, 21.532], [1.767, 3.445, 18.817], [2.796, 9.727, 16.037], [6.907, 4.314, 17.444], [8.382, 6.638, 23.54], [3.13, 10.139, 23.539], [3.453, 4.89, 21.727], [9.641, 5.094, 17.936], [0.689, 6.641, 23.486], [2.558, 1.059, 18.593], [5.94, 3.139, 23.49], [0.732, 8.388, 21.529], [3.13, 3.139, 23.542], [1.982, 4.889, 23.114], [8.381, 10.139, 23.539], [7.234, 8.388, 23.116], [1.952, 6.382, 19.193], [1.982, 1.387, 23.115], [10.013, 6.654, 19.995], [0.73, 4.89, 21.528], [6.367, 1.602, 12.816], [0.844, 8.165, 19.442], [5.822, -0.002, 15.601], [3.453, 1.39, 21.726], [8.704, 8.388, 21.725], [8.702, 4.89, 21.724], [8.948, -0.305, 18.195], [9.909, 8.263, 18.002], [7.214, 6.593, 19.063], [0.229, 8.35, 14.883], [8.381, 3.141, 23.542], [5.98, 1.381, 21.532], [3.644, 6.739, 17.865], [0.73, 1.38, 21.53], [3.421, 2.874, 17.638], [7.511, 8.792, 17.441], [7.233, 1.387, 23.116], [6.166, 8.433, 19.371], [3.68, 10.061, 17.739], [0.593, 4.986, 19.431], [0.926, 1.649, 19.48], [8.668, 3.237, 18.049], [4.567, 3.14, 22.019], [6.167, 1.373, 19.445], [3.13, 6.639, 23.54], [5.981, 8.387, 21.532], [4.936, 1.358, 17.741], [9.818, 10.14, 22.013], [7.233, 4.889, 23.117], [3.453, 8.389, 21.725], [0.69, 3.141, 23.484], [4.568, 6.641, 22.016], [5.94, 10.14, 23.488], [0.689, 10.14, 23.486], [7.504, 1.393, 17.661], [6.229, 1.841, 16.044], [7.46, 10.137, 19.63], [9.818, 6.64, 22.013], [2.363, 1.762, 12.38], [2.051, 2.271, 16.163], [7.136, 7.259, 11.848], [2.146, 6.747, 13.368], [8.367, 9.526, 14.539], [2.149, 8.022, 15.003], [9.855, -0.115, 16.37], [7.653, 6.65, 15.861], [6.84, 3.38, 14.768], [4.674, 3.15, 16.04], [5.748, 7.994, 14.104], [9.197, 2.965, 16.086], [2.938, 0.698, 14.043], [6.488, 3.593, 12.729], [0.25, 6.627, 11.575], [8.569, 6.802, 17.62], [6.847, 8.743, 15.477], [4.138, 4.748, 18.223], [0.183, 1.742, 15.865], [6.176, 5.098, 15.626], [4.892, 6.343, 16.321], [10.068, 1.567, 18.063]]}, "run_times": ["melt and quench of 2 cells with the learned potential PET-MAD, 64 runs (166 atoms): 2,030 to 5,473 s each on 4 vCPUs (AMD EPYC, Intel Xeon).", "r²SCAN relaxation, 126 runs (166 atoms): 122 to 878 s each on 16 vCPUs (AMD EPYC, Intel Xeon).", "HSE06 single point, 4 runs (166 atoms): 543 to 712 s each on 16 vCPUs (AMD EPYC, Intel Xeon)."]}